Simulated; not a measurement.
{"series": "RhCl(CO)2* + Al* → Rh(CO)2* + AlCl*, on the clean faces of conductors", "what_changes": "the face", "about": "These values are gathered from the members' own records, and the series may have further members that aren't given here. A pair of members is compared in the methods that have both. The methods disagree on it if two put it in opposite orders, each by more than any stated margin, and it's otherwise too close to tell if one is within that margin. Signs are counted likewise. A percentage is null where the mean size is within the margin. Agreement between methods doesn't show that they're right.", "quantities": [{"quantity": "the reaction's energy, in eV", "methods_and_checks": ["Plane-wave PAW DFT. rev-vdW-DF2 made the structures and vibrations, from starts that learned potentials proposed, and r²SCAN+rVV10, optB88-vdW and RPBE are single points on those structures. optB88-vdW is close kin to rev-vdW-DF2, so their agreement shows little, and RPBE has no dispersion, so it binds large fragments too weakly. A star marks what is adsorbed. Each fragment is alone in its cell on a clean face, where a film that grows is crowded and rough. Energies are electronic, with no zero-point energy unless they say so. Against 9 binding energies of H, O and small molecules on Ru, Rh and Ir, derived from measurements, the mean absolute error was 0.33 eV (29% of the mean size) in rev-vdW-DF2, 0.49 (43%) in r²SCAN+rVV10, 0.33 (29%) in optB88-vdW and 0.29 (25%) in RPBE. In rev-vdW-DF2, all of them were too strong. RPBE's error is mostly that of NH₃ and two alkanes, which it binds too weakly or not at all. In rev-vdW-DF2, 7 differences between them of over 0.2 eV (0.61 on average) were 25% off, and 100% had the right sign. So rev-vdW-DF2 missed our pass mark (0.2 eV and 25%, with differences under 50% off and 85% right in sign). Trends between faces are barely tested. No measured case had a halogen, a precursor or a large ligand, or was on Mo or a compound. In all 26 whole reactions that were checked against tabulated enthalpies (of metal halides, carbonyls and RuO₄), all four methods put the way from the gaseous precursor to the film too far uphill, by a mean 1.6 to 1.9 eV a molecule (47% to 57% of the mean size). Their spread doesn't show this error, and how it's shared among the steps is unknown."], "members": [{"member": "Rh(100)", "rev-vdW-DF2": -0.57, "r²SCAN+rVV10": -0.57, "optB88-vdW": -0.63, "RPBE": -1.01}, {"member": "Rh(111)", "note": "Rh(CO)2* has a ligand that touches its Rh only by another atom than the usual C, which is 2.59 Å away.", "rev-vdW-DF2": -0.75, "r²SCAN+rVV10": -0.79, "optB88-vdW": -0.75, "RPBE": -1.11}, {"member": "Rh(211)", "rev-vdW-DF2": -0.45, "r²SCAN+rVV10": -0.49, "optB88-vdW": -0.5, "RPBE": -0.86}, {"member": "RhAl(110)", "rev-vdW-DF2": -1.51, "r²SCAN+rVV10": -1.59, "optB88-vdW": -1.55, "RPBE": -1.91}], "agreement": {"margin": 0.05, "all methods but RPBE": {"on_each_member's_sign": {"agree": 4, "disagree": 0}, "on_each_pair's_order": {"agree": 6, "disagree": 0}}, "all methods": {"on_each_member's_sign": {"agree": 4, "disagree": 0}, "on_each_pair's_order": {"agree": 6, "disagree": 0}}, "r²SCAN+rVV10 against rev-vdW-DF2": {"on_each_member's_sign": {"agree": 4, "disagree": 0}, "on_each_pair's_order": {"agree": 6, "disagree": 0}, "mean_difference": -0.04, "mean_absolute_difference_as_percent_of_the_mean_size": 4.9, "mean_absolute_difference_in_changes_between_members_as_percent_of_their_mean_size": 7.1}, "optB88-vdW against rev-vdW-DF2": {"on_each_member's_sign": {"agree": 4, "disagree": 0}, "on_each_pair's_order": {"agree": 6, "disagree": 0}, "mean_difference": -0.0375, "mean_absolute_difference_as_percent_of_the_mean_size": 4.6, "mean_absolute_difference_in_changes_between_members_as_percent_of_their_mean_size": 5.7}, "RPBE against rev-vdW-DF2": {"on_each_member's_sign": {"agree": 4, "disagree": 0}, "on_each_pair's_order": {"agree": 6, "disagree": 0}, "mean_difference": -0.403, "mean_absolute_difference_as_percent_of_the_mean_size": 49.1, "mean_absolute_difference_in_changes_between_members_as_percent_of_their_mean_size": 7.4}}}, {"quantity": "the barrier, as the rise from the reactants to the highest of them, the top and the products, in eV", "methods_and_checks": ["Plane-wave PAW DFT. rev-vdW-DF2 made the structures and vibrations, from starts that learned potentials proposed, and r²SCAN+rVV10, optB88-vdW and RPBE are single points on those structures. optB88-vdW is close kin to rev-vdW-DF2, so their agreement shows little, and RPBE has no dispersion, so it binds large fragments too weakly. A star marks what is adsorbed. Each fragment is alone in its cell on a clean face, where a film that grows is crowded and rough. Energies are electronic, with no zero-point energy unless they say so. Against 15 barriers of small molecules on Ru, Rh, Ir and NiAl, derived from measurements (three are those of functionals that match molecular beams, one of them RPBE), the mean absolute error was 0.41 eV (46% of the mean size) in rev-vdW-DF2, 0.50 (55%) in r²SCAN+rVV10, 0.35 (39%) in optB88-vdW and 0.16 (18%) in RPBE. On average rev-vdW-DF2 put the 7 from the gas 0.56 eV (77%) too low, the 5 splittings on the surface 0.29 eV (31%) too low and the 3 recombinations 0.28 eV (22%) too high. In rev-vdW-DF2, 29 differences between them of over 0.2 eV (0.87 on average) were 58% off, and 86% had the right sign. So rev-vdW-DF2 missed our pass mark (0.2 eV and 25%, with differences under 50% off and 85% right in sign). RPBE met it. Trends between faces are barely tested. No measured case had a halogen, a precursor or a large ligand, or was on Mo or a silicide. In all 26 whole reactions that were checked against tabulated enthalpies (of metal halides, carbonyls and RuO₄), all four methods put the way from the gaseous precursor to the film too far uphill, by a mean 1.6 to 1.9 eV a molecule (47% to 57% of the mean size). Their spread doesn't show this error, and how it's shared among the steps is unknown."], "members": [{"member": "Rh(100)", "note": "The Rh–Cl distance is already 3.11 Å in the minimum before this saddle, which is past what counts as a bond.", "rev-vdW-DF2": 0.16, "r²SCAN+rVV10": 0.2, "optB88-vdW": 0.15, "RPBE": 0.2}, {"member": "Rh(111)", "note": "Rh(CO)2* has a ligand that touches its Rh only by another atom than the usual C, which is 2.59 Å away. ", "rev-vdW-DF2": 0.23, "r²SCAN+rVV10": 0.35, "optB88-vdW": 0.19, "RPBE": 0.16}, {"member": "Rh(211)", "rev-vdW-DF2": 0.28, "r²SCAN+rVV10": 0.38, "optB88-vdW": 0.19, "RPBE": 0.14}, {"member": "RhAl(110)", "rev-vdW-DF2": 0.31, "r²SCAN+rVV10": 0.44, "optB88-vdW": 0.26, "RPBE": 0.23}], "agreement": {"margin": 0.05, "all methods but RPBE": {"on_each_member's_sign": {"agree": 4, "disagree": 0}, "on_each_pair's_order": {"agree": 2, "disagree": 0, "too_close_to_tell": 4}}, "all methods": {"on_each_member's_sign": {"agree": 4, "disagree": 0}, "on_each_pair's_order": {"agree": 1, "disagree": 1, "too_close_to_tell": 4}}, "r²SCAN+rVV10 against rev-vdW-DF2": {"on_each_member's_sign": {"agree": 4, "disagree": 0}, "on_each_pair's_order": {"agree": 4, "disagree": 0, "too_close_to_tell": 2}, "mean_difference": 0.0975, "mean_absolute_difference_as_percent_of_the_mean_size": 39.8, "mean_absolute_difference_in_changes_between_members_as_percent_of_their_mean_size": 58.0}, "optB88-vdW against rev-vdW-DF2": {"on_each_member's_sign": {"agree": 4, "disagree": 0}, "on_each_pair's_order": {"agree": 2, "disagree": 0, "too_close_to_tell": 4}, "mean_difference": -0.0475, "mean_absolute_difference_as_percent_of_the_mean_size": 19.4, "mean_absolute_difference_in_changes_between_members_as_percent_of_their_mean_size": 50.0}, "RPBE against rev-vdW-DF2": {"on_each_member's_sign": {"agree": 4, "disagree": 0}, "on_each_pair's_order": {"agree": 1, "disagree": 1, "too_close_to_tell": 4}, "mean_difference": -0.0625, "mean_absolute_difference_as_percent_of_the_mean_size": 33.7, "mean_absolute_difference_in_changes_between_members_as_percent_of_their_mean_size": 110.0}}}]}